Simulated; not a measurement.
{"material": "amorphous Al₇₈Si₂₂ oxide", "nominal_atomic_percent": {"Al": 29.89, "O": 61.69, "Si": 8.43}, "how_its_cells_were_made": "The learned potential PET-MAD-S 1.6 cooled 6 melts of about 100 atoms (starting temperature 3600 to 4400 K) at 79 to 97 K/ps, with its pressure corrected to DFT's, to 45% of their starting temperature, and then to 300 K in a few ps. VASP, in r²SCAN+rVV10 without spin, then relaxed each glass's atoms and volume at 0 K. Springs kept the hot anions from pairing. So fast a quench leaves more disorder than a real glass has, and the composition may really crystallise or unmix.", "cell": "Number 3 of 6. One cell's values scatter about the glass's.", "atoms_in_the_cell": {"Al": 30, "O": 61, "Si": 8}, "structure": {"method": "A learned potential's quench, last relaxed in r²SCAN+rVV10 by our DFT code.", "cubic_cell_side_angstrom": 10.344, "positions_angstrom": {"Al": [[4.91, 7.3, 6.53], [5.76, 2.54, 6.51], [5.27, 4.27, 9.58], [9.63, 5.17, 5.85], [2.27, 3.3, 9.68], [5.46, 8.77, 2.27], [0.66, 9.96, 0.95], [8.25, 8.24, 2.62], [8.89, 6.81, 10.31], [3.93, 0.63, 4.39], [1.9, 5.13, 3.5], [7.75, 8.05, 7.93], [7.89, 4.9, 7.97], [0.48, 7.94, 3.48], [6.5, 2.25, 3.97], [9.31, 3.8, 0.47], [3.18, 6.2, 9.0], [9.88, 2.78, 3.61], [6.52, 8.94, 5.12], [0.04, 8.39, 6.47], [4.24, 6.42, 1.63], [4.39, 3.75, 1.96], [8.79, 5.19, 2.78], [10.32, 2.99, 8.22], [0.12, 10.09, 8.55], [3.31, 8.07, 4.41], [1.34, 0.1, 5.46], [5.25, 8.4, 9.46], [5.3, 0.95, 1.6], [7.84, 9.78, 0.12]], "O": [[9.5, 4.24, 7.32], [2.58, 1.3, 6.01], [9.33, 6.99, 3.24], [2.87, 3.04, 1.08], [5.73, 2.62, 9.98], [0.27, 6.96, 10.07], [4.17, 7.66, 2.91], [8.15, 8.07, 0.91], [0.01, 1.18, 4.61], [4.6, 7.09, 8.37], [9.16, 9.77, 2.81], [7.95, 9.94, 5.24], [5.67, 2.54, 2.41], [6.2, 4.66, 8.19], [7.86, 1.13, 10.08], [0.26, 6.67, 6.15], [10.1, 1.33, 8.04], [7.9, 5.59, 6.11], [0.98, 5.67, 1.99], [1.7, 10.01, 9.8], [4.2, 9.65, 8.86], [6.66, 7.96, 6.61], [8.18, 1.73, 3.82], [0.12, 9.04, 4.84], [6.75, 8.3, 3.46], [4.22, 3.06, 7.0], [1.86, 7.01, 3.94], [5.36, 5.96, 5.47], [1.23, 3.32, 3.16], [5.44, 1.36, 5.15], [9.14, 3.37, 2.12], [6.91, 1.97, 7.65], [1.91, 6.02, 7.9], [4.78, 8.78, 5.35], [1.68, 3.3, 7.74], [9.28, 8.81, 7.72], [1.18, 9.58, 7.07], [3.11, 7.18, 6.03], [2.98, 1.7, 8.85], [2.58, 9.74, 4.39], [8.2, 6.51, 8.72], [8.7, 5.41, 0.96], [3.53, 4.5, 9.31], [1.79, 4.84, 5.32], [6.5, 3.57, 5.2], [0.49, 3.47, 9.94], [5.14, 4.98, 0.89], [6.9, 8.94, 9.14], [3.82, 0.61, 0.75], [1.04, 8.37, 1.78], [2.8, 6.72, 0.38], [5.2, 7.75, 0.75], [6.45, 10.01, 1.25], [7.16, 5.33, 3.48], [1.09, 1.06, 1.83], [4.94, 10.3, 3.07], [3.31, 1.92, 3.32], [9.58, 4.41, 4.31], [8.25, 3.53, 9.36], [9.67, 9.79, 10.18], [3.57, 5.05, 2.81]], "Si": [[1.9, 6.11, 6.3], [2.85, 2.32, 7.23], [1.26, 6.88, 0.96], [7.14, 2.23, 9.22], [3.23, 0.25, 9.66], [8.97, 0.29, 4.21], [6.69, 5.23, 5.02], [2.1, 2.2, 2.32]]}}, "density": {"method": "The volume that VASP's r²SCAN+rVV10 gave after the learned potential's quench.", "known_error": "It was 4% from the measured density (root mean square) in 45 oxide glasses and dense films.", "g_per_cm3": 3.02}, "thermal_conductivity": {"method": "Calculated by the harmonic theory of Allen and Feldman, in r²SCAN+rVV10 without spin, by our plane-wave PAW DFT code. That relaxed the cell's atoms again at its volume, to 0.003 eV/Å, and found its force constants by perturbation theory, at 500 eV and Γ. They were interpolated to 4×4×4 wavevectors, with the long-ranged forces of the Born charges. A mode's diffusivity sums its couplings to the others by the heat flux, and we gave that sum's delta function a Gaussian's standard deviation of 1.6 meV, which is four spacings of the lower half of the modes. The modes have Bose–Einstein statistics, and the structure is frozen at every temperature. Anharmonicity, the long free paths of sound waves, any electrons' heat and a film's interfaces are left out.", "known_error": "It usually reads low, and it failed its check on films. For about 55 bulk oxide glasses at room temperature, it gave a median 0.8 of the measured value, and 0.65 to 1.1 for eight in ten. About a quarter of those were measured as diffusivities, which we multiplied by our own heat capacities. For 19 oxide and nitride films the median was 0.8 too, but that range was 0.5 to 1.6, and it predicted the changes between one laboratory's films no better than assuming none. In–Zn and In–Ga–Zn oxides read 0.45 to 0.75, and no oxide of Hf or Zr could be checked. Other temperatures are nearly unchecked, and the cold values can be much lower still, as Si₃N₄'s was at 100 K.", "at_300_k_w_per_m_k": 1.36, "along_x_y_and_z_at_300_k_w_per_m_k": [1.42, 1.34, 1.33], "by_temperature_w_per_m_k": {"100 K": 0.543, "150 K": 0.841, "200 K": 1.07, "250 K": 1.24, "300 K": 1.36, "400 K": 1.53, "500 K": 1.62, "600 K": 1.68}}, "dielectric_response": {"method": "Perturbation theory in r²SCAN+rVV10 by our DFT code, on a shifted 2×2×2 mesh, with the ions' part from the harmonic modes at Γ. One soft mode can dominate that part in a cell.", "known_error": "These weren't themselves checked against measurements. In 356 oxide cells both constants were a median 2% above those of a method in VASP, whose static constant erred by about 25% against measured oxides. That one was 1.6 to 1.8 times too high for five of nine films with much La or Zr, and only 0.4 to 0.6 of the four highest measured constants, those of Nb₂O₅, SrTa₂O₆, LaLuO₃ and a bismuth borate.", "electronic_dielectric_constant": 2.7, "static_dielectric_constant": 7.32, "mean_born_charges_e": {"Al": 2.78, "O": -1.78, "Si": 3.15}}, "run_times": ["r²SCAN+rVV10 relaxation, perturbation theory with a field and Allen–Feldman sums in our DFT code (99 atoms): 373 s on 16 vCPUs (AMD EPYC)."]}